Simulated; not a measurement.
{"material": "amorphous SiO₂/largely crystalline HfO₂ with an oxide layer of Pa, at 3.6×10¹⁴ cations/cm²", "family": "thinner and thicker dipole layers between amorphous silica and largely crystalline hafnia", "design": {"dopant": "Pa", "codopant": null, "share": 50, "cations": 4}, "added_cations_1e14_per_cm2": {"Pa": 3.63}, "method": "Learned potentials made this structure. NEP89 quenched the two films, and PET-MAD relaxed them, and then, with every mass set to 25 u, melted the middle of the stack at 5000 K, held it at 3200 K for 4.5 ps, cooled it to 1400 K in 9 ps and then to 100 K, and relaxed it. r²SCAN at 500 eV (PAW, Γ point, dipole correction) then relaxed it for up to 12 steps, towards 0.12 eV/Å. Atoms tagged 0 stayed where the potentials put them, and those tagged 2 moved as one body. The undoped stacks' and crystalline oxides' values were calculated beforehand in the DFT code, with the same PAW files. A threshold shift is the vacuum step of a blank, which is the same stack with a layer of HfO₂, less this stack's. The blank's layer has as many cations as this one. What HSE06 adds to the blank is taken from a blank with eight. No cell was tested for whether bonds still join the silica to the hafnia.", "check_against_measurements": "At this dose the method failed its check. With La, Al and Y, mean shifts from the blank were 0.165 V off, where predicting no shift gives 0.166, though the three came out in the measured order. From the stack with no layer, which wasn't the check's zero, they were 0.05 V off. The measured values were interpolated or scaled from other doses, and the other elements and quantities are unchecked at this one. No measured shift was compared for Pa.", "limits": "There is no silicon channel, gate metal or fixed charge, and the layer was put at the interface by hand. The potentials have no explicit long-range electrostatics. PET-MAD's energies favour large dipoles more than r²SCAN's do, so it probably exaggerates differences between layers. The slab's free faces can set its gap. The melt's height is fixed by an assumed volume for each oxide, which the added thickness mostly repeats.", "note": "This is one small glass. Its step scatters from glass to glass by 0.6 to 1.2 V, depending on the layer, so only the mean of many is a prediction. A state's shares are as the DFT code divides it among the atoms, and another division would give other shares.", "zero_of_the_shifts": "The blank only adds HfO₂ to HfO₂, which should shift nothing, yet its vacuum step lies 0.21 ± 0.05 V from that of the stack with no layer, for an unknown cause. So the zero of these shifts is unsure by about that much, and those from the blank were mostly more negative than the measured ones.", "threshold_shift_of_all_cells_V": {"mean": -0.233, "standard_error": 0.067, "cells": 126, "mean_from_the_stack_with_no_layer": -0.027}, "r2SCAN": {"vacuum_step_hafnia_less_silica_eV": -0.815, "slab_gap_eV": 3.125, "highest_filled_state_shares": {"Si": 0.0, "O": 0.96, "Hf": 0.04, "Pa": 0.0}, "lowest_empty_state_shares": {"Si": 0.0, "O": 0.09, "Hf": 0.01, "Pa": 0.9}, "threshold_shift_V": -1.349, "largest_force_left_eV_per_angstrom": 0.113, "dopants": {"Pa": {"effective_coordination_number": 4.24, "oxygen_bond_angstrom": 2.104, "share_of_its_oxygens_on_Si": 0.12, "share_of_its_oxygens_on_Hf": 0.75}}, "Si_O_Si_bridges": 44, "oxygens_on_one_Si": 8, "O_O_bonds": 0}, "structure_from_the_learned_potentials": {"cell_angstrom": [10.5, 10.5, 28.0], "elements": "Si Si O O Si O Si O O O O O Si O O O Si O O O O Si O O Si O O O O O Si O O O O O O Si O O Si O O O Si O O O O O O Si O Si O O O Si O Si Si O Si Si Si Si Si O Si O Si O O O O Hf O Hf O O Hf O O Hf Hf Hf O Hf Hf O Hf O O O O O O O O Hf Hf O O O Hf Hf O Hf O O O O O Hf O O Hf Hf O O O Hf O O O O O Hf O O O Hf Hf O O O O Hf Hf Hf O O O O Pa O O O O O O Pa O O O Pa O Pa", "tags": "11101100101010010100111100111001100011101110011100100000011110100000011022212222111112112111122221212221221222112112221111211121112221221121212111111111111111", "positions_angstrom": [[9.329, 7.106, 11.428], [10.056, 3.264, 11.689], [9.367, 7.728, 9.912], [8.092, 8.083, 7.657], [0.113, 2.431, 8.947], [8.487, 7.895, 12.524], [3.524, 4.917, 7.682], [3.116, 3.634, 6.738], [4.666, 8.568, 10.015], [4.098, 6.416, 5.19], [4.221, 3.218, 11.342], [0.769, 2.7, 5.761], [1.433, 8.454, 11.69], [2.774, 8.664, 6.16], [2.64, 6.227, 7.323], [7.725, 1.662, 9.538], [5.498, 5.743, 5.822], [0.047, 3.502, 10.159], [1.29, 6.825, 5.234], [4.812, 10.078, 5.754], [6.33, 2.111, 17.818], [4.583, 4.617, 10.522], [0.317, 4.226, 12.679], [3.713, 0.544, 10.595], [6.309, 0.128, 5.948], [5.06, 5.32, 7.329], [9.655, 5.981, 14.4], [2.297, 2.183, 14.135], [3.567, 4.587, 9.258], [6.863, 2.955, 7.392], [2.055, 2.389, 6.717], [5.194, 2.03, 9.182], [2.181, 8.864, 10.289], [10.346, 6.828, 7.576], [1.585, 2.335, 8.275], [8.13, 5.674, 8.67], [0.398, 9.696, 11.84], [7.658, 1.633, 11.159], [6.106, 1.463, 11.617], [6.619, 6.899, 5.766], [10.161, 0.481, 11.276], [10.394, 0.974, 9.724], [6.636, 7.004, 10.425], [3.594, 10.123, 8.189], [2.75, 7.057, 5.929], [8.649, 5.608, 11.202], [6.21, 4.481, 10.219], [9.157, 0.615, 19.105], [6.418, 1.572, 5.189], [9.166, 7.465, 5.334], [0.152, 1.758, 12.221], [3.431, 10.082, 6.583], [10.021, 4.987, 5.824], [7.791, 7.989, 6.049], [2.642, 0.963, 6.219], [6.151, 4.342, 5.215], [6.517, 0.387, 7.533], [5.228, 7.487, 11.067], [0.455, 7.096, 11.771], [3.506, 9.661, 9.748], [4.751, 1.77, 10.722], [9.66, 3.036, 7.744], [7.39, 5.594, 10.131], [9.029, 7.041, 8.496], [10.364, 6.546, 5.964], [6.956, 3.012, 5.758], [6.589, 1.735, 8.419], [8.534, 3.008, 5.362], [9.867, 3.431, 6.169], [8.43, 2.98, 11.657], [0.653, 10.492, 16.661], [7.341, 9.453, 5.496], [5.996, 7.523, 22.805], [8.389, 9.272, 20.798], [3.189, 0.522, 22.752], [8.102, 2.421, 18.734], [5.667, 2.273, 20.994], [9.806, 0.519, 21.283], [5.996, 0.523, 22.805], [3.139, 9.274, 20.795], [6.982, 7.43, 13.763], [7.002, 5.483, 16.867], [9.635, 5.625, 17.148], [5.532, 4.037, 17.476], [0.365, 1.981, 14.562], [7.14, 9.272, 22.382], [2.401, 8.114, 12.931], [0.238, 3.711, 17.41], [4.554, 7.523, 21.278], [7.178, 7.528, 18.502], [3.25, 9.166, 18.667], [4.988, 7.628, 14.882], [1.929, 7.579, 18.641], [5.667, 5.772, 20.993], [3.138, 2.274, 20.796], [0.747, 0.519, 22.808], [3.138, 5.776, 20.796], [6.053, 3.505, 15.364], [8.437, 4.023, 22.757], [8.206, 5.78, 18.64], [1.892, 5.77, 22.383], [5.996, 4.024, 22.807], [0.417, 9.271, 20.995], [2.052, 10.076, 17.323], [7.141, 5.772, 22.383], [1.892, 2.27, 22.383], [4.796, 0.679, 15.351], [7.141, 2.271, 22.383], [0.746, 4.02, 22.811], [3.187, 4.022, 22.751], [8.754, 3.14, 16.936], [1.43, 7.154, 15.656], [8.388, 2.274, 20.799], [5.892, 7.431, 16.88], [4.404, 0.315, 19.034], [3.188, 7.523, 22.754], [9.804, 7.52, 21.283], [4.555, 4.023, 21.279], [4.332, 4.199, 19.132], [9.654, 3.894, 19.172], [7.074, 9.978, 17.497], [3.251, 5.843, 18.695], [0.416, 5.77, 20.996], [3.852, 3.047, 16.628], [7.033, 4.171, 19.022], [9.634, 7.454, 19.094], [0.416, 2.271, 20.998], [5.389, 0.436, 17.263], [6.999, 5.5, 13.716], [1.541, 5.168, 17.869], [0.748, 7.52, 22.808], [1.893, 9.269, 22.382], [9.804, 4.02, 21.284], [4.417, 7.52, 19.183], [8.437, 7.523, 22.758], [8.438, 0.521, 22.756], [3.037, 4.847, 14.122], [8.522, 9.24, 18.609], [4.556, 0.524, 21.28], [0.48, 7.169, 17.384], [5.667, 9.273, 20.992], [0.449, 1.647, 16.857], [8.388, 5.774, 20.798], [3.677, 0.137, 13.078], [4.116, 2.865, 14.633], [8.564, 0.354, 11.572], [4.515, 5.876, 17.103], [4.52, 9.004, 17.03], [5.467, 8.211, 12.495], [0.593, 0.027, 15.034], [10.129, 9.267, 17.223], [8.206, 4.413, 15.107], [4.368, 6.072, 11.233], [8.975, 2.658, 14.279], [7.396, 7.865, 15.6], [3.889, 9.238, 14.238], [0.562, 3.887, 15.439], [1.183, 5.707, 14.078]]}, "structure_after_r2SCAN": {"cell_angstrom": [10.5, 10.5, 28.0], "elements": "Si Si O O Si O Si O O O O O Si O O O Si O O O O Si O O Si O O O O O Si O O O O O O Si O O Si O O O Si O O O O O O Si O Si O O O Si O Si Si O Si Si Si Si Si O Si O Si O O O O Hf O Hf O O Hf O O Hf Hf Hf O Hf Hf O Hf O O O O O O O O Hf Hf O O O Hf Hf O Hf O O O O O Hf O O Hf Hf O O O Hf O O O O O Hf O O O Hf Hf O O O O Hf Hf Hf O O O O Pa O O O O O O Pa O O O Pa O Pa", "tags": "11101100101010010100111100111001100011101110011100100000011110100000011022212222111112112111122221212221221222112112221111211121112221221121212111111111111111", "positions_angstrom": [[9.263, 7.266, 11.41], [10.069, 3.51, 11.638], [9.363, 7.793, 9.87], [8.092, 8.083, 7.657], [0.137, 2.525, 8.968], [8.405, 8.168, 12.392], [3.524, 4.917, 7.682], [3.116, 3.634, 6.738], [4.56, 8.405, 9.81], [4.098, 6.416, 5.19], [4.2, 3.202, 11.324], [0.769, 2.7, 5.761], [1.4, 8.614, 11.75], [2.774, 8.664, 6.16], [2.64, 6.227, 7.323], [7.726, 1.649, 9.532], [5.498, 5.743, 5.822], [0.131, 3.678, 10.122], [1.29, 6.825, 5.234], [4.812, 10.078, 5.754], [6.299, 2.653, 17.794], [4.595, 4.591, 10.495], [0.31, 4.395, 12.736], [3.876, 0.437, 10.68], [6.309, 0.128, 5.948], [5.06, 5.32, 7.329], [9.733, 6.464, 14.269], [2.245, 2.656, 14.321], [3.568, 4.556, 9.244], [6.863, 2.955, 7.392], [2.055, 2.389, 6.717], [5.19, 2.022, 9.183], [2.158, 8.962, 10.35], [10.346, 6.828, 7.576], [1.585, 2.335, 8.275], [8.13, 5.674, 8.67], [0.422, 9.891, 11.932], [7.69, 1.761, 11.146], [6.154, 1.582, 11.635], [6.619, 6.899, 5.766], [10.181, 0.674, 11.384], [10.399, 1.127, 9.822], [6.598, 7.0, 10.29], [3.594, 10.123, 8.189], [2.75, 7.057, 5.929], [8.626, 5.734, 11.231], [6.229, 4.459, 10.227], [8.963, 1.2, 19.056], [6.418, 1.572, 5.189], [9.166, 7.465, 5.334], [0.142, 2.011, 12.26], [3.431, 10.082, 6.583], [10.021, 4.987, 5.824], [7.791, 7.989, 6.049], [2.642, 0.963, 6.219], [6.151, 4.342, 5.215], [6.517, 0.387, 7.533], [5.196, 7.456, 10.952], [0.39, 7.27, 11.766], [3.524, 9.632, 9.742], [4.791, 1.763, 10.734], [9.66, 3.036, 7.744], [7.386, 5.608, 10.125], [9.029, 7.041, 8.496], [10.364, 6.546, 5.964], [6.956, 3.012, 5.758], [6.589, 1.735, 8.419], [8.534, 3.008, 5.362], [9.867, 3.431, 6.169], [8.463, 3.148, 11.515], [0.487, 11.128, 16.616], [7.341, 9.453, 5.496], [5.84, 8.151, 22.76], [8.232, 9.9, 20.753], [3.032, 1.15, 22.708], [8.028, 3.025, 18.695], [5.511, 2.901, 20.949], [9.649, 1.147, 21.238], [5.839, 1.151, 22.76], [2.983, 9.902, 20.751], [6.845, 7.994, 13.656], [6.909, 6.053, 16.839], [9.532, 6.234, 17.067], [5.43, 4.613, 17.486], [0.229, 2.648, 14.418], [6.984, 9.9, 22.338], [2.262, 8.197, 13.048], [0.174, 4.286, 17.398], [4.398, 8.151, 21.234], [7.043, 8.093, 18.474], [3.081, 9.771, 18.626], [4.949, 8.405, 14.829], [1.764, 8.206, 18.606], [5.511, 6.4, 20.948], [2.982, 2.902, 20.751], [0.59, 1.147, 22.764], [2.982, 6.404, 20.751], [5.956, 4.086, 15.35], [8.28, 4.651, 22.712], [8.105, 6.371, 18.595], [1.736, 6.398, 22.338], [5.84, 4.652, 22.762], [0.26, 9.899, 20.95], [1.975, 10.557, 16.983], [6.985, 6.4, 22.339], [1.735, 2.898, 22.338], [4.619, 1.169, 15.287], [6.984, 2.899, 22.339], [0.59, 4.648, 22.766], [3.031, 4.65, 22.707], [8.688, 3.752, 16.907], [1.443, 7.833, 15.635], [8.232, 2.902, 20.754], [5.854, 8.078, 16.777], [4.204, 0.938, 18.963], [3.032, 8.151, 22.71], [9.648, 8.148, 21.239], [4.399, 4.651, 21.234], [4.175, 4.815, 19.078], [9.55, 4.542, 19.128], [6.817, 10.452, 17.438], [3.141, 6.482, 18.644], [0.26, 6.398, 20.952], [3.916, 3.353, 16.703], [6.91, 4.759, 18.99], [9.495, 8.064, 19.026], [0.259, 2.899, 20.954], [5.202, 1.103, 17.219], [6.937, 6.067, 13.739], [1.451, 5.796, 17.779], [0.592, 8.148, 22.763], [1.737, 9.897, 22.338], [9.648, 4.648, 21.239], [4.244, 8.181, 19.148], [8.281, 8.151, 22.713], [8.281, 1.149, 22.711], [2.986, 5.27, 14.23], [8.34, 9.827, 18.559], [4.399, 1.152, 21.236], [0.359, 7.787, 17.31], [5.51, 9.901, 20.948], [0.398, 2.228, 17.03], [8.232, 6.402, 20.754], [3.044, 0.242, 13.309], [4.093, 3.294, 14.656], [8.593, 0.536, 11.69], [4.445, 6.494, 17.085], [4.328, 9.577, 16.989], [5.399, 8.295, 12.275], [0.242, 0.719, 15.013], [10.008, 9.9, 17.225], [8.119, 5.047, 15.143], [4.374, 6.03, 11.214], [8.804, 3.308, 14.256], [7.394, 8.325, 15.53], [3.252, 9.651, 14.763], [0.465, 4.449, 15.428], [1.195, 6.196, 14.043]]}, "run_times": ["melt and quench of 2 cells with the learned potential PET-MAD, 64 runs (158 atoms): 2,570 to 5,644 s each on 4 vCPUs (AMD EPYC, Intel Xeon).", "r²SCAN relaxation, 128 runs (158 atoms): 248 to 4,506 s each on 16 vCPUs (AMD EPYC, Intel Xeon).", "HSE06 single point, 4 runs (158 atoms): 393 to 903 s each on 16 vCPUs (AMD EPYC, Intel Xeon)."]}